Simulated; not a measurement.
{"formula": "La2ScTe2S2", "space_group": "I4/mmm", "property": "Bader charges", "method": {"name": "r²SCAN+rVV10, with Bader's analysis of the density", "program": "our DFT code", "known_error": "In our tests on over 100 crystals, our DFT code's and VASP's mean charges of an element differed by 0.01 e in the median, and by about 0.3 e at most, in perchlorates, where our DFT code's match a calculation with all the electrons."}, "notes": ["A Bader charge is not an oxidation state: in a salt it's usually smaller, and in an alloy it also counts how the atoms share the space.", "Our own script averages the atoms' charges, and gives any maximum of the density on a bond between two like atoms of a non-metal or metalloid to those atoms.", "Electrons between the atoms, as in an electride, count as an atom's unless the density has a maximum there.", "The values leave out spin–orbit coupling."], "values": {"mean_charges_e": {"La": 1.78, "Sc": 1.67, "Te": -1.21, "S": -1.4}, "mean_basin_volumes_Å3": {"La": 23.2, "Sc": 9.8, "Te": 42.6, "S": 24.3}}, "structure": {"cell": {"a": 4.82, "c": 16.365}, "sites": [["La", "4e", 0, 0, 0.3781], ["Sc", "2a", 0, 0, 0], ["Te", "4e", 0, 0, 0.1795], ["S", "4c", 0, 0.5, 0]], "relaxed_in": "r²SCAN+rVV10", "starting_structure": "a calculated one from the Alexandria database"}, "ground_state": {"method": "r²SCAN+rVV10", "program": "our DFT code", "energy_above_hull_meV_per_atom": 86, "magnetic_order": "none"}, "run_times": {"this_property": ["Our DFT code, r²SCAN+rVV10 single point with Bader charges (7 atoms, 512 k-points): 38 s on 4 vCPUs (Intel Xeon)."]}}